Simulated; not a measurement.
{"formula": "LiCdPO4", "space_group": "Pnma", "property": "effective masses", "method": {"name": "r²SCAN without spin–orbit coupling or phonons, as the bare bands' conductivity masses, averaged over each edge's carriers at 300 K", "program": "The DFT code and BoltzTraP2 26.3.1", "known_error": "We have no test on bands as narrow as its holes', whose masses depend strongly on the functional, and whose real carriers often hop as small polarons, while in our tests the electrons' masses of 12 semiconductors were 8% off HSE06's."}, "notes": ["A carrier's mass is the harmonic mean over directions.", "The distance to the next band is the least at one k-point, among the states within 0.1 eV of the edge.", "Coordinates of k are in the reciprocal axes of the conventional cell.", "The remaining notes are on the crystal's structure and ground state.", "The gap in r²SCAN is typically 20 to 30% too narrow, by our tests."], "values": {"electron_mass_mₑ": 0.47, "electron_masses_by_direction_mₑ": {"along a": 0.43, "along b": 0.43, "along c": 0.58}, "electron_density_of_states_mass_mₑ": 0.47, "effective_density_of_conduction_states_at_300_K_per_cm3": 8.1e+18, "conduction_bottom_at": "Γ", "distance_to_the_next_conduction_band_eV": 1.32, "hole_mass_mₑ": 3.2, "hole_masses_by_direction_mₑ": {"along b": 2.6, "along a": 3.1, "along c": 4.0}, "hole_density_of_states_mass_mₑ": 7.1, "effective_density_of_valence_states_at_300_K_per_cm3": 4.8e+20, "valence_top_at": "zone-boundary point k = (0, 0.5, 0.5)", "distance_to_the_next_valence_band_eV": 0.0}, "structure": {"cell": {"a": 10.726, "b": 6.302, "c": 4.784}, "sites": [["Li", "4a", 0, 0, 0], ["Cd", "4c", 0.2174, 0.25, 0.4538], ["P", "4c", 0.413, 0.25, 0.8957], ["O", "4c", 0.0459, 0.25, 0.7285], ["O", "4c", 0.4099, 0.25, 0.2142], ["O", "8d", 0.1542, 0.5543, 0.2646]], "relaxed_in": "r²SCAN", "starting_structure": "a calculated one from the Materials Project"}, "ground_state": {"method": "r²SCAN", "program": "dft", "energy_above_hull_meV_per_atom": 0, "magnetic_order": "none"}, "notes_on_the_results": {"notes": ["Two bands meet at the valence top, to within 5 meV."]}, "run_times": {"this_property": ["r²SCAN single point with band energies, 6 runs (28 atoms, 36 k-points): from 9 s (bands at 40 k-points) to 28 s (bands at 320 k-points) on 16 vCPUs (AMD EPYC), summing to 2.0 min.", "r²SCAN single point with band energies (28 atoms, 36 k-points, bands at 1 k-point): 14 s on 4 vCPUs (AMD EPYC).", "BoltzTraP2, band interpolation and Boltzmann transport (28 atoms, 9 bands, 527 irreducible k-points): 16 s on 4 vCPUs (AMD EPYC).", "Together these used 34 vCPU-minutes."]}}